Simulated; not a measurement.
{"material": "amorphous As₃₆Ge₂₈S₃₆", "nominal_atomic_percent": {"As": 36.0, "Ge": 28.0, "S": 36.0}, "how_its_cells_were_made": "A learned potential (a NEP) cooled 6 melts of about 100 atoms (starting temperature 1200 K) at 0.7 K/ps, under 0.3 GPa, and another, PET-MAD, annealed them. VASP, in r²SCAN+rVV10 without spin, then relaxed each glass's atoms and volume at 0 K. The melts were cooled under a load, which was chosen to bring six trial glasses near their measured densities. So fast a quench leaves more disorder than a real glass has, and the composition may really crystallise or unmix.", "cell": "Number 1 of 6. One cell's values scatter about the glass's.", "atoms_in_the_cell": {"As": 36, "Ge": 28, "S": 36}, "structure": {"method": "A learned potential's quench, last relaxed in r²SCAN+rVV10 by our DFT code.", "cubic_cell_side_angstrom": 13.654, "positions_angstrom": {"As": [[2.44, 11.98, 4.08], [5.72, 12.27, 3.9], [9.29, 2.68, 11.98], [6.32, 0.86, 3.07], [9.13, 10.48, 7.81], [5.92, 9.05, 7.53], [11.22, 11.12, 8.99], [1.51, 10.61, 8.68], [10.31, 3.38, 6.21], [4.02, 11.73, 2.14], [8.37, 3.68, 4.74], [13.36, 13.58, 10.21], [10.4, 3.77, 10.04], [7.32, 7.15, 8.28], [10.42, 5.74, 7.2], [9.34, 3.19, 2.51], [4.37, 1.86, 4.21], [11.53, 13.51, 8.47], [0.41, 7.38, 11.26], [0.67, 3.68, 1.97], [7.6, 9.52, 11.27], [11.28, 4.65, 2.55], [7.47, 4.34, 12.39], [0.08, 11.08, 10.59], [1.26, 0.36, 8.33], [13.02, 10.45, 7.36], [9.86, 9.06, 5.91], [12.21, 3.84, 4.67], [11.2, 7.97, 9.91], [8.95, 8.63, 9.38], [10.81, 7.02, 3.33], [1.01, 6.18, 1.46], [1.68, 5.31, 11.85], [13.24, 12.94, 6.78], [8.54, 6.96, 6.15], [4.01, 13.32, 5.4]], "Ge": [[7.28, 10.69, 1.23], [11.96, 6.17, 5.35], [1.35, 7.76, 4.78], [12.85, 7.78, 2.18], [10.26, 11.77, 0.72], [7.54, 1.36, 5.12], [4.08, 7.49, 7.03], [1.11, 0.15, 3.26], [9.32, 11.88, 4.14], [13.16, 4.25, 12.39], [4.39, 1.88, 10.09], [8.24, 11.89, 11.57], [13.04, 1.1, 4.86], [4.32, 3.8, 7.05], [3.9, 10.66, 12.33], [5.51, 9.8, 9.87], [10.47, 6.02, 11.1], [0.55, 2.85, 7.74], [1.86, 3.74, 9.84], [2.06, 8.38, 9.76], [11.95, 12.57, 2.29], [1.19, 8.74, 13.35], [7.88, 4.66, 1.19], [2.95, 1.42, 2.28], [3.67, 8.6, 2.4], [6.11, 2.03, 7.15], [7.72, 1.55, 10.46], [6.06, 6.79, 2.05]], "S": [[9.39, 9.77, 0.6], [8.09, 13.14, 9.69], [2.64, 6.64, 8.47], [2.43, 1.8, 11.07], [4.36, 11.66, 10.24], [9.01, 13.41, 5.79], [11.44, 11.18, 4.01], [12.48, 3.16, 10.54], [4.84, 0.6, 8.33], [7.58, 2.91, 8.65], [0.14, 6.88, 6.4], [5.89, 4.56, 2.26], [5.55, 8.09, 3.73], [8.58, 12.68, 2.14], [4.61, 7.53, 0.56], [10.25, 12.64, 12.33], [8.2, 6.88, 1.43], [8.23, 9.99, 4.58], [0.28, 9.22, 3.54], [13.17, 2.68, 0.3], [1.51, 10.99, 12.38], [11.43, 0.87, 3.2], [11.58, 5.68, 13.04], [8.32, 6.29, 11.65], [4.21, 4.08, 9.37], [2.32, 3.27, 6.25], [4.03, 8.45, 11.04], [2.75, 3.34, 1.15], [2.35, 6.32, 3.29], [3.85, 13.6, 0.85], [6.73, 12.25, 13.13], [2.97, 8.95, 5.72], [5.02, 5.7, 6.03], [0.31, 12.61, 1.5], [5.83, 1.54, 11.7], [12.61, 9.05, 0.37]]}}, "density": {"method": "The volume that VASP's r²SCAN+rVV10 gave after the learned potential's quench.", "known_error": "It was about 4% under the measured density in 32 chalcogenide glasses and films.", "g_per_cm3": 3.84}, "thermal_conductivity": {"method": "Calculated by the harmonic theory of Allen and Feldman, in r²SCAN+rVV10 without spin, by our plane-wave PAW DFT code. That relaxed the cell's atoms again at its volume, to 0.003 eV/Å, and found its force constants by perturbation theory, at 300 eV and Γ. They were interpolated to 4×4×4 wavevectors, with the long-ranged forces of the Born charges. A mode's diffusivity sums its couplings to the others by the heat flux, and we gave that sum's delta function a Gaussian's standard deviation of 0.58 meV, which is four spacings of the lower half of the modes. The modes have Bose–Einstein statistics, and the structure is frozen at every temperature. Anharmonicity, the long free paths of sound waves, any electrons' heat and a film's interfaces are left out.", "known_error": "It usually reads low, and it failed its check on changes. For about 35 chalcogenide glasses and films at room temperature, it gave a median of about 0.75 of the measured value, and 0.6 to 1.15 for eight in ten. Most bulk selenides read about 0.7, as did Ge₂Sb₂Te₅, the best-measured film, while one laboratory's films and two Te-rich glasses mostly read high. It followed the changes among bulk Ge–Ga–Se glasses, but among like tellurides it did worse than assuming none. Other temperatures are unchecked, and many such glasses soften or crystallise below 600 K.", "at_300_k_w_per_m_k": 0.184, "along_x_y_and_z_at_300_k_w_per_m_k": [0.211, 0.171, 0.172], "by_temperature_w_per_m_k": {"100 K": 0.16, "150 K": 0.173, "200 K": 0.179, "250 K": 0.182, "300 K": 0.184, "400 K": 0.186, "500 K": 0.187, "600 K": 0.188}}, "dielectric_response": {"method": "Perturbation theory in r²SCAN+rVV10 by our DFT code, on one shifted k-point, with the ions' part from the harmonic modes at Γ. One soft mode can dominate that part in a cell.", "known_error": "These weren't checked against measurements, and defect levels in a quenched cell's gap can inflate them. In 99 chalcogenide cells the electronic constant was a median 6% above that of a method in VASP, and the static one 9%. In this cell, the program warned that the k-points may be too few for this response.", "electronic_dielectric_constant": 8.58, "static_dielectric_constant": 11.7, "mean_born_charges_e": {"As": 0.03, "Ge": 2.22, "S": -1.76}}, "run_times": ["r²SCAN+rVV10 relaxation, perturbation theory with a field and Allen–Feldman sums in our DFT code (100 atoms): 658 s on 16 vCPUs (AMD EPYC)."]}